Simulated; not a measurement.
{"material": "amorphous In₈₃W₁₇ oxide", "family": "amorphous oxide semiconductors", "design": {"base": "In", "second": "W", "second_percent": 17, "third": null, "third_percent": 0, "fourth": null, "fourth_percent": 0}, "nominal_atomic_percent": {"In": 30.13, "O": 63.7, "W": 6.17}, "method": "One cell of this glass, which learned potentials quenched from the melt and DFT then relaxed. One cell's values scatter about the glass's. Springs kept the hot anions from pairing. So fast a quench leaves more disorder than a real glass has, and the composition may really crystallise or unmix. VASP then calculated the cells in r²SCAN+rVV10 at one k-point, without spin. A cell counts as relaxed if no force is over 0.15 eV/Å. A learned potential proposes how the ions follow a strain or a field, and directions in which it slides are pinned. That can leave one cell's modulus a fifth too high. The moduli are Voigt's averages, an upper bound. Neighbours are counted within 1.32 times the cation's usual distance to its three nearest anions, and their means are over the cations. The mean bond length averages each kind of bond's median. The formation energy is from the elements' crystals and molecules, whose runs had their own cutoff and k-meshes, with no correction. The electrons' responses are plain r²SCAN's. ε∞ is from our DFT code, by perturbation theory on a 3×3×3 mesh, with the cells as VASP had relaxed them. The ions' part of κ is VASP's, with Born charges from a finite field at one k-point. The spectrum is VASP's, of independent electrons on a 3×3×3 mesh, with the empty bands raised by HSE06's shift. Tauc's line is fitted where α is 30,000 to 200,000 per cm, and no gap is given where it ends well below the cells' lowest transitions. The index is at 633 nm, from our DFT code's ε∞, with that spectrum's dispersion.", "check_against_measurements": {"summary": "Against measurements on dense films and bulk glasses of oxides and oxynitrides, this method's mean error, and its root-mean-square error in a change, were: density 1% low and 5% (45 cases); Young's modulus 18% low and 21% (29 cases); index 1% high and 3% (34 cases); dielectric constant κ 3% low and 37% (76 cases); Tauc gap 13% low and 23% (31 cases, and 1 with no value). Over amorphous materials of all sorts, they were 1% high and 2% for 50 bond lengths, and 1% high and 13% for 53 coordination numbers. No formation energy or thermal conductivity was compared. Those cases had ε∞ from VASP's finite field at one k-point, so the index and κ with our DFT code's ε∞ haven't been compared with measurements.", "properties": {"density": {"bar": "met", "least_change_taken_as_resolved": "12%"}, "Young's modulus": {"bar": "missed, with an error in a change of 21% (23% among films), against a bar of 11% and 64% for predicting no change", "least_change_taken_as_resolved": "26%"}, "refractive index": {"bar": "missed, with an error in a change of 4.1% among films, against a bar of 3.5% and 19% for predicting no change", "least_change_taken_as_resolved": "7%"}, "dielectric constant κ": {"bar": "missed, with an error in a change of 37% (45% among films), against a bar of 15% and 90% for predicting no change", "least_change_taken_as_resolved": "57%"}, "mean bond length": {"bar": "missed, with an error in a change of 2.7% among films, against a bar of 2% and 22% for predicting no change", "least_change_taken_as_resolved": "4%"}, "mean coordination number": {"bar": "missed, with an error in a change of 13% (15% among films), against a bar of 10% and 69% for predicting no change", "least_change_taken_as_resolved": "17%"}}}, "atoms_in_the_cell": {"In": 30, "O": 63, "W": 6}, "density_g_per_cm3": 6.761, "youngs_modulus_gpa": 84.77, "mean_coordination": 5.472, "mean_bond_length_angstrom": 2.108, "formation_energy_ev_per_atom": -1.887, "static_dielectric_constant": 14.611, "refractive_index": 2.122, "tauc_gap_ev": 2.88, "bulk_modulus_gpa": 81.567, "shear_modulus_gpa": 31.945, "electronic_dielectric_constant": 4.271, "hse06_gap_between_levels_at_gamma_ev": 2.687, "failures": [], "structure_from_the_learned_potential": {"cubic_cell_side_angstrom": 11.091, "positions_angstrom": {"In": [[5.973, 0.373, 4.777], [2.664, 4.815, 0.992], [6.606, 2.688, 7.143], [4.319, 3.268, 4.792], [0.755, 7.279, 3.614], [1.24, 3.445, 3.655], [9.331, 9.687, 3.614], [10.047, 4.091, 0.84], [5.463, 8.197, 7.65], [6.328, 9.339, 2.165], [8.052, 0.947, 1.651], [2.317, 6.114, 6.262], [1.084, 10.904, 5.138], [2.909, 9.348, 1.183], [6.727, 2.851, 10.388], [5.721, 10.843, 10.325], [10.328, 4.933, 6.007], [4.126, 1.936, 1.846], [3.083, 7.177, 9.613], [3.874, 0.117, 7.209], [0.651, 0.79, 1.782], [5.949, 5.789, 5.518], [10.013, 1.667, 9.596], [8.329, 8.845, 10.22], [7.93, 5.805, 8.496], [0.242, 5.083, 9.245], [0.078, 7.435, 0.827], [2.592, 1.462, 10.275], [7.68, 10.739, 7.602], [0.333, 9.863, 9.616]], "O": [[10.236, 5.897, 10.833], [3.48, 3.037, 0.183], [10.197, 8.953, 10.948], [2.725, 0.445, 1.131], [5.656, 10.147, 6.699], [0.896, 5.39, 4.663], [3.183, 3.698, 2.852], [3.359, 7.511, 7.594], [5.166, 7.104, 9.573], [4.918, 10.058, 3.616], [6.551, 5.897, 3.532], [6.682, 7.346, 1.42], [1.501, 1.144, 3.647], [1.208, 4.608, 7.335], [10.07, 0.547, 5.1], [8.747, 9.408, 6.172], [8.658, 2.396, 0.16], [5.166, 1.837, 3.547], [2.313, 7.74, 4.917], [9.927, 7.576, 2.696], [9.895, 11.076, 2.106], [10.95, 2.277, 7.647], [4.855, 1.671, 6.274], [7.612, 1.039, 5.983], [2.056, 5.516, 10.113], [6.846, 6.776, 7.069], [2.252, 2.99, 5.55], [8.79, 5.19, 2.099], [3.749, 8.039, 2.784], [8.917, 6.002, 4.825], [10.993, 9.146, 4.85], [8.355, 2.321, 3.443], [0.653, 0.631, 10.48], [7.438, 10.856, 3.295], [1.178, 5.964, 1.894], [6.809, 4.053, 8.722], [9.731, 5.162, 7.959], [3.975, 5.168, 5.605], [4.86, 9.48, 0.607], [0.477, 9.618, 7.535], [7.712, 8.291, 3.523], [6.723, 9.423, 8.984], [4.149, 6.333, 0.638], [8.675, 3.253, 6.374], [2.711, 2.672, 8.53], [11.023, 7.024, 6.429], [6.722, 1.258, 8.85], [1.886, 8.634, 10.472], [5.099, 7.809, 5.347], [9.37, 10.906, 8.963], [7.553, 6.857, 10.204], [1.15, 8.907, 2.143], [3.09, 10.128, 5.408], [7.46, 10.226, 0.508], [1.856, 0.769, 6.912], [11.047, 3.291, 10.209], [6.265, 3.79, 5.45], [10.611, 3.14, 4.857], [3.84, 0.054, 9.293], [5.943, 1.452, 0.646], [0.35, 2.934, 1.838], [9.432, 8.068, 8.353], [6.316, 4.693, 0.327]], "W": [[5.912, 6.402, 0.115], [8.233, 6.456, 3.252], [1.55, 2.634, 7.198], [3.863, 8.69, 4.441], [10.248, 8.587, 6.843], [9.096, 2.067, 5.026]]}}, "structure_relaxed_by_dft": {"cubic_cell_side_angstrom": 11.091, "positions_angstrom": {"In": [[5.959, 0.376, 4.773], [2.671, 4.82, 1.005], [6.62, 2.707, 7.144], [4.308, 3.272, 4.813], [0.749, 7.279, 3.615], [1.236, 3.434, 3.659], [9.318, 9.71, 3.647], [10.048, 4.083, 0.84], [5.453, 8.201, 7.649], [6.336, 9.331, 2.162], [8.055, 0.945, 1.646], [2.3, 6.133, 6.271], [1.092, 10.899, 5.151], [2.914, 9.345, 1.184], [6.72, 2.851, 10.388], [5.723, 10.847, 10.325], [10.322, 4.929, 6.011], [4.13, 1.941, 1.852], [3.1, 7.163, 9.626], [3.874, 0.124, 7.205], [0.652, 0.764, 1.785], [5.943, 5.799, 5.513], [10.006, 1.665, 9.587], [8.333, 8.872, 10.203], [7.935, 5.825, 8.503], [0.234, 5.104, 9.247], [0.08, 7.439, 0.822], [2.59, 1.467, 10.279], [7.67, 10.734, 7.587], [0.354, 9.871, 9.623]], "O": [[10.224, 5.898, 10.84], [3.489, 3.045, 0.184], [10.207, 8.936, 10.919], [2.732, 0.445, 1.13], [5.661, 10.153, 6.68], [0.889, 5.389, 4.659], [3.185, 3.702, 2.861], [3.347, 7.536, 7.603], [5.18, 7.079, 9.56], [4.912, 10.063, 3.598], [6.563, 5.892, 3.536], [6.692, 7.342, 1.434], [1.502, 1.131, 3.646], [1.198, 4.594, 7.337], [10.079, 0.533, 5.071], [8.756, 9.422, 6.16], [8.655, 2.395, 0.155], [5.168, 1.85, 3.554], [2.32, 7.739, 4.906], [9.917, 7.578, 2.682], [9.891, 11.058, 2.099], [10.928, 2.249, 7.637], [4.86, 1.682, 6.286], [7.621, 1.048, 5.972], [2.05, 5.511, 10.121], [6.842, 6.781, 7.071], [2.25, 2.972, 5.551], [8.813, 5.177, 2.128], [3.759, 8.025, 2.767], [8.937, 6.045, 4.849], [10.99, 9.118, 4.868], [8.377, 2.326, 3.432], [0.645, 0.639, 10.482], [7.427, 10.865, 3.293], [1.187, 5.979, 1.893], [6.816, 4.064, 8.729], [9.727, 5.154, 7.963], [3.965, 5.171, 5.643], [4.865, 9.472, 0.598], [0.465, 9.624, 7.543], [7.706, 8.298, 3.539], [6.709, 9.426, 8.977], [4.152, 6.339, 0.624], [8.673, 3.269, 6.366], [2.701, 2.668, 8.535], [11.084, 7.016, 6.473], [6.725, 1.262, 8.843], [1.889, 8.627, 10.48], [5.1, 7.81, 5.342], [9.359, 10.896, 8.96], [7.564, 6.871, 10.222], [1.151, 8.932, 2.158], [3.088, 10.13, 5.397], [7.464, 10.231, 0.502], [1.852, 0.76, 6.933], [11.036, 3.301, 10.195], [6.26, 3.8, 5.448], [10.624, 3.13, 4.879], [3.85, 0.066, 9.294], [5.941, 1.451, 0.647], [0.348, 2.916, 1.839], [9.407, 8.048, 8.332], [6.325, 4.685, 0.333]], "W": [[5.928, 6.398, 0.114], [8.248, 6.467, 3.258], [1.532, 2.639, 7.201], [3.864, 8.689, 4.423], [10.259, 8.579, 6.837], [9.096, 2.06, 5.026]]}}, "run_times": ["r²SCAN response to a field in our DFT code, 4 runs (99 atoms): 32 to 37 s each on one H100."]}